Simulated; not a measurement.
{"step": "CH3CH2I* → C2H5* + I*", "covered_by": "O*, 10 in the cell, or 9.8 a nm²", "face": "Ru(0001)", "about": "Part of a network of reactions for the thermal atomic layer deposition of Ru on itself. The slab was cut from the crystal at rev-vdW-DF2's lattice (a = 2.711, c = 4.276 Å), and is 6.4 Å thick, with its lowest 50% of atoms held. In rev-vdW-DF2's tests of this slab with Cl, CO and an adatom, a finer k-mesh than the energies' moved an energy of adsorption by up to 0.01 eV (0.5%), a wider cell (where the site was the same) by 0.01 eV (0.6%), and more held layers by 0.07 eV (3.3%), where the percentages are of those energies' mean size.", "method": "Plane-wave PAW DFT in our DFT code. rev-vdW-DF2 made the structures and vibrations, from starts that learned potentials proposed, and r²SCAN+rVV10, optB88-vdW and RPBE are single points on those structures. optB88-vdW is close kin to rev-vdW-DF2, so their agreement shows little. RPBE has no dispersion, so it binds large fragments too weakly, to the slab and to each other. A star marks what is adsorbed. Energies are electronic, with no zero-point energy unless they say so. PET-MAD ran with D3 dispersion. The slab is Ru64, with its lowest 32 atoms held, in a cell of 1.02 nm² by 25 Å, with a dipole correction. Its k-mesh is 2×2 shifted for structures and 3×3 shifted for energies, which are extrapolated from a Gaussian smearing of 0.2 eV. Each energy had a search for lower electronic states. rev-vdW-DF2's also tested for a magnet, and the other methods have spin only where it found one. In a bond or a structure the slab's atoms are marked (s) and the layer's (l), and z is from the slab's highest atom under the layer alone. Atoms count as bonded within 1.22 times the sum of their covalent radii plus 0.1 Å, and hollows of different stacking aren't told apart. Wavenumbers are with the slab held still, so by the reduced mass the stretch of a bond to one of its atoms is too low, by up to about half where that atom is much the lighter. The layer is held still too, so the stretch of a heavy atom's bond to one of its light atoms can be several times too low. The layer's copies are spectators, and whatever the equation names is added to them. Every structure has that same count, which stay whole on the slab but are arranged anew, and its energy is taken against the layer alone, as its own search arranged it, which needn't be the lowest way. What is added can squeeze the spectators into the rest of a small cell, which can cost more than on a wide face at this coverage. Only a metal atom that is added, bare or in a complex, may bond to spectators, and not if one of its ligands is their like. Any other bond to one counts as another species, and so as another step. Whether such a layer would form, or last at a process's temperature, isn't tested here. Each reactant and product is at its lowest found, in a cell of its own with the whole layer.", "the_layer_alone_in_rev-vdW-DF2": {"copies_by_their_bonds": {"O to 3 Ru": 10}}, "search": "The learned potential PET-MAD began 18 scans and 40 guesses with the bonds half made, tried tops in 80 further arrangements of the spectators, and refined the lowest. DFT tried 2 of its lowest paths, and a lower one may exist. Moves between sites, of the spectators too, are taken to be faster than the step.", "known_errors": ["Against 15 barriers of small molecules on Ru, Rh, Ir and NiAl, derived from measurements (three are those of functionals that match molecular beams, one of them RPBE), the mean absolute error was 0.41 eV (46% of the mean size) in rev-vdW-DF2, 0.50 (55%) in r²SCAN+rVV10, 0.35 (39%) in optB88-vdW and 0.16 (18%) in RPBE. On average rev-vdW-DF2 put the 7 from the gas 0.56 eV (77%) too low, the 5 splittings on the surface 0.29 eV (31%) too low and the 3 recombinations 0.28 eV (22%) too high. In rev-vdW-DF2, 29 differences between them of over 0.2 eV (0.87 on average) were 58% off, and 86% had the right sign. So rev-vdW-DF2 missed our pass mark (0.2 eV and 25%, with differences under 50% off and 85% right in sign). RPBE met it. Trends between faces are barely tested. No measured case had a halogen, a precursor or a large ligand, or was on Mo or a silicide.", "That check is of clean faces. Among spectators only two values were checked, water's binding among O on Ru and CO's barrier to burning among O on Rh (with 0.44 of a layer, against the measured 0.5), and the mean absolute error was 0.18 eV (20% of the mean size) in rev-vdW-DF2, 0.33 (37%) in r²SCAN+rVV10, 0.18 (21%) in optB88-vdW and 0.27 (30%) in RPBE. These are too few for a pass.", "A lower arrangement may exist. A fragment that is no step's reactant has seldom had such a start.", "Of 161 random states and tops on covered faces, a search twice as long from another seed found one lower by over 0.1 eV for 29 (18%), by 1.12 eV at most, and only a higher one for 25. It found one for 1 of the 2 that had none.", "In 14 random cases with no spin in the narrower cells, VASP's r²SCAN+rVV10 gave the saddles' heights over their two ends within 0.008 eV of this program's on average (1.0% of their mean size), and 0.04 eV at worst."], "outcome": "The top is a saddle that was converged on DFT's forces, with a negative curvature along its mode. DFT relaxations from its two sides gave the structures before and after it. Those could stop at 0.05 eV/Å, so either may be a shelf and no true minimum.", "top_above_the_reactants_eV": {"covered": {"r²SCAN+rVV10": 0.55, "optB88-vdW": 0.73, "RPBE": 0.75}, "clean": {"rev-vdW-DF2": 0.1, "r²SCAN+rVV10": 0.13, "optB88-vdW": 0.11, "RPBE": 0.16}}, "top_above_the_free_molecule_eV": {"covered": {"r²SCAN+rVV10": -0.9, "optB88-vdW": -0.58, "RPBE": 0.62, "signs": "differ, but only by RPBE's"}, "clean": {"rev-vdW-DF2": -1.33, "r²SCAN+rVV10": -1.51, "optB88-vdW": -1.28, "RPBE": -0.28}}, "top_above_the_products_eV": {"covered": {"r²SCAN+rVV10": 1.41, "optB88-vdW": 1.16, "RPBE": 0.85}, "clean": {"rev-vdW-DF2": 1.74, "r²SCAN+rVV10": 1.97, "optB88-vdW": 1.63, "RPBE": 1.49}}, "reaction_energy_eV": {"covered": {"rev-vdW-DF2": -0.6, "r²SCAN+rVV10": -0.86, "optB88-vdW": -0.43, "RPBE": -0.1, "range": "0.76 eV, 153% of their mean size (0.43 eV without RPBE)", "signs": "agree"}, "clean": {"rev-vdW-DF2": -1.63, "r²SCAN+rVV10": -1.84, "optB88-vdW": -1.51, "RPBE": -1.32}}, "rise_of_the_top_from_the_clean_face_eV": {"r²SCAN+rVV10": 0.61, "optB88-vdW": 0.71, "RPBE": 0.91, "signs": "agree"}, "rates": {"about": "By transition-state theory, at kT/h over the highest in free energy of the top and the two sides, with no tunnelling, diffusion or count of equivalent paths. Where two fragments meet, a constant is per site, and is to be multiplied by both coverages. The adsorbate's atoms vibrate harmonically on a rigid slab, with imaginary modes and those under 50 cm⁻¹ raised to that, which understates the entropy of what is loosely bound. They leave out the layer's own vibrations and the entropy of its arrangements.", "°C": [200, 300, 400], "forward": {"rev-vdW-DF2_zero_point_change_to_the_top_eV": -0.12, "rev-vdW-DF2_prefactor_over_the_top_at_300_°C_per_s": "1.9e+13", "log10_rate_constant_per_s": {"rev-vdW-DF2": [7.1, 8.2, 9.1], "r²SCAN+rVV10": [8.6, 9.5, 10.1], "optB88-vdW": [6.7, 7.9, 8.8], "RPBE": [6.5, 7.8, 8.7], "range_without_RPBE": [1.9, 1.6]}}, "backward": {"rev-vdW-DF2_zero_point_change_to_the_top_eV": -0.08, "rev-vdW-DF2_prefactor_over_the_top_at_300_°C_per_s": "1.1e+14", "log10_rate_constant_per_s": {"rev-vdW-DF2": [0.9, 3.3, 5.0], "r²SCAN+rVV10": [-0.3, 2.3, 4.1], "optB88-vdW": [2.4, 4.6, 6.1], "RPBE": [5.7, 7.3, 8.4], "range": [6.0, 5.0, 4.3], "range_without_RPBE": [2.7, 2.3, 2.0]}}, "from_the_gas": {"about": "Of an ideal gas that is trapped at every collision, and then either leaves or takes this step, on 15 sites a nm². It assumes a free way to where the path begins, which may be a ready hole in the layer, so the real chance may be orders of magnitude lower.", "collisions_per_site_and_s_at_10_Pa": [6500.0, 5900.0, 5400.0], "log10_chance_per_collision_if_the_way_in_is_free": {"rev-vdW-DF2": [0.0, 0.0, 0.0], "r²SCAN+rVV10": [0.0, 0.0, 0.0], "optB88-vdW": [0.0, 0.0, 0.0], "RPBE": [-9.4, -8.2, -7.3], "range": [9.4, 8.2, 7.3], "range_without_RPBE": [0.0, 0.0, 0.0]}}}, "in_rev-vdW-DF2": {"apart": {"CH3CH2I*": "I to 1 Ru", "C2H5*": "C to 2 Ru; H to 1 Ru", "I*": "I to 3 Ru"}, "along_the_path": {"before": {"eV_against_the_top_on_the_structures_mesh": -0.47, "parting_C5–I8_Å": 2.29, "bonded": "I to 3 Ru"}, "top": {"eV_against_the_top_on_the_structures_mesh": 0.0, "parting_C5–I8_Å": 3.53, "bonded": "I to 3 Ru"}, "after": {"eV_against_the_top_on_the_structures_mesh": -0.71, "parting_C5–I8_Å": 3.7, "bonded": "C to 1 Ru; I to 3 Ru"}}, "at_the_top": {"bonds_to_the_slab_Å": {"I8–Ru(s)": [2.75, 2.76, 2.77]}, "own_bonds_Å": {"C1–H2": 1.1, "C1–H3": 1.13, "C1–H4": 1.1, "C1–C5": 1.44, "C5–H6": 1.09, "C5–H7": 1.09}, "bader_charge_e": 0.22, "bader_charges_e": {"C1": -0.02, "H2": 0.07, "H3": 0.14, "H4": 0.02, "C5": -0.04, "H6": 0.1, "H7": 0.05, "I8": -0.09}, "work_function_eV": {"the_layer_alone": 6.38, "with_it": 5.01}, "moment_of_the_cell_μB": 0.62, "wavenumbers_cm-1": "90i 59 62 66 71 106 127 154 213 315 709 801 957 1091 1160 1269 1354 1402 1458 2581 2931 3035 3053 3158", "to_the_nearest_spectators_Å": ["H3–O(l) 1.95", "H6–O(l) 2.53", "H6–O(l) 2.55"], "structure_Å": "C1 0.00 0.00 3.85; H2 0.09 -1.09 3.70; H3 0.66 0.37 3.01; H4 0.45 0.34 4.79; C5 -1.35 0.46 3.63; H6 -1.99 0.00 2.89; H7 -1.78 1.27 4.23; I8 -1.20 3.65 2.12; Ru(s) -1.19 2.10 -0.16; Ru(s) -2.54 4.43 -0.16; Ru(s) 0.16 4.44 -0.16; O(l) 1.40 0.61 1.22; O(l) -3.78 0.60 1.21; O(l) -2.56 -1.80 1.18"}}, "notes": ["The top's structure and vibrations were found without spin. Its single point has spin, which lowers it by 0.10 eV in rev-vdW-DF2."], "doubts": ["The barrier to getting through the layer from the gas has no estimate here, and may be what limits this step.", "Some of these results are doubtful; see the notes after them."], "notes_on_the_results": {"doubts": ["The top has a force of 0.44 eV/Å in the run that gave its energy."]}, "run_times": ["a search for a fragment's layers with the learned potential PET-MAD (82 atoms): 707 s on 16 vCPUs (AMD EPYC).", "anneals by molecular dynamics, and relaxations with a learned potential, and not DFT (74 atoms): 107 s on one shared H100.", "relaxations with a learned potential, and not DFT (74 atoms): 1 s on one shared H100.", "rev-vdW-DF2 relaxation of a slab in our DFT code, 4 runs (74 atoms): 36 to 42 s each on 16 vCPUs (AMD EPYC).", "rev-vdW-DF2 single point on a slab in our DFT code, with a search for lower electronic states, 4 runs (74 to 82 atoms): 19 to 920 s each on 16 vCPUs (AMD EPYC, Intel Xeon).", "a search for a fragment's poses with the learned potential PET-MAD (72 atoms): 176 s on 16 vCPUs (AMD EPYC).", "a search for a step's saddles with the learned potential PET-MAD, 2 runs (72 to 82 atoms): 1,488 to 1,967 s each on 16 vCPUs (AMD EPYC).", "a search for a fragment's poses among spectators with the learned potential PET-MAD (82 atoms): 240 s on 16 vCPUs (Intel Xeon).", "rev-vdW-DF2 search for a saddle and its ends in our DFT code, with the learned potential PET-MAD choosing the steps, 2 runs (82 atoms): 930 to 3,126 s each on 16 vCPUs (AMD EPYC).", "r²SCAN+rVV10 single point on a slab in our DFT code, with a search for lower electronic states, 2 runs (74 to 82 atoms): 116 to 810 s each on 16 vCPUs (AMD EPYC).", "optB88-vdW single point on a slab in our DFT code, with a search for lower electronic states, 2 runs (74 to 82 atoms): 38 to 405 s each on 16 vCPUs (AMD EPYC, Intel Xeon).", "RPBE single point on a slab in our DFT code, with a search for lower electronic states, 2 runs (74 to 82 atoms): 33 to 351 s each on 16 vCPUs (AMD EPYC, Intel Xeon).", "rev-vdW-DF2 force constants of an adsorbate by finite differences in our DFT code, 2 runs (82 atoms): 506 to 629 s each on 16 vCPUs (AMD EPYC, Intel Xeon)."]}